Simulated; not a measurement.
{"formula": "K5U2O4F9", "space_group": "C2/c", "property": "refractive index and optical absorption", "method": {"name": "r²SCAN by independent particles, moved to HSE06's gap, without excitons, local fields, phonons or spin–orbit coupling", "program": "dft", "known_error": "In our tests on 54 crystals with direct gaps over 1.2 eV, it missed the refractive index measured below the gap by 3% on average, while Abbe numbers were about a quarter too high, and absorption near the edge was often only half the measured."}, "notes": ["The onsets share the error of HSE06's gap.", "Coordinates of k are in the reciprocal axes of the conventional cell.", "The remaining notes are on the crystal's structure and ground state.", "Where empty 5f levels set the gap, that in r²SCAN can be far narrower than a hybrid functional's, and we haven't tested it against measurement.", "With spin–orbit coupling a gap in r²SCAN is usually too narrow, so it needn't be nearer the real one than the gap without."], "caution": "Some of these results are doubtful; see the notes after them.", "structure": {"cell": {"a": 19.697, "b": 6.09, "c": 11.56, "beta": 101.57}, "sites": [["K", "4c", 0.25, 0.25, 0], ["K", "8f", 0.0223, 0.2459, 0.9173], ["K", "8f", 0.1809, 0.2566, 0.633], ["U", "8f", 0.1126, 0.2405, 0.284], ["O", "8f", 0.0801, 0.4964, 0.7216], ["O", "8f", 0.1437, 0.0231, 0.8476], ["F", "4e", 0, 0.0825, 0.25], ["F", "8f", 0.0659, 0.3272, 0.4404], ["F", "8f", 0.089, 0.0667, 0.1087], ["F", "8f", 0.198, 0.3904, 0.4195], ["F", "8f", 0.2043, 0.2949, 0.1971]], "relaxed_in": "r²SCAN", "starting_structure": "a calculated one from the Materials Project"}, "values": {"refractive_index_at_long_wavelengths": 1.56, "electronic_permittivity": 2.42, "refractive_index_at_589_nm": 1.57, "refractive_index_at_589_nm_by_polarisation": {"at 21° from a": 1.52, "at 33° from c": 1.55, "along b": 1.63}, "birefringence_at_long_wavelengths": 0.109, "birefringence_at_589_nm": 0.111, "abbe_number": 55, "onset_of_direct_absorption_at_1_per_μm_eV": 5.59, "onset_above_band_gap_eV": 0.42, "onset_of_direct_absorption_at_10_per_μm_eV": 6.1, "direct_absorption_at_589_nm_per_μm": 0, "efficiency_of_an_ideal_solar_cell_0.5_μm_thick_by_direct_absorption_percent": 0.0}, "measured": ["Measured on K5(UO2)2F9 (phase not stated): refractive index 1.536 (at 589 nm, greatest principal value).", "Measured on K5(UO2)2F9 (phase not stated): refractive index 1.479 (at 589 nm, least principal value)."], "ground_state": {"method": "r²SCAN", "program": "dft", "energy_above_hull_meV_per_atom": 0, "magnetic_order": "none"}, "notes_on_the_results": {"notes": ["Every transition is moved up by 2.08 eV, which makes the least direct gap 5.17 eV, as in HSE06. That is also its band gap, to within 0.02 eV.", "The transition across r²SCAN's least direct gap, at the zone-boundary point k = (1, 0, 0), is forbidden or nearly so: its Kane energy 2|p|²/m is under 0.01 eV. The first transition at that point whose mean Kane energy is 1 eV or more lies 2.91 eV higher.", "Direct absorption that is under 1 per μm, but can still matter in a thick piece, begins at the least direct gap of 5.17 eV.", "Some polarisation reaches 1 per μm at 5.22 eV, but from 5.27 to 5.55 eV none does, and only at 6.04 eV do they all. The first polarisation lies nearly perpendicular to the bc plane and the last along b, 90° apart. In between, the strongest absorption falls back to 0.00 per μm, at 5.42 eV.", "Up to 12 eV, the mean ε₂, smoothed by 0.1 eV, has 6 peaks, of which the lowest in energy and the most prominent are 1.3 at 6.3 eV, 2.5 at 8.0 eV, 1.4 at 9.9 eV and 3.6 at 11.6 eV.", "With an empty 5f shell, the real absorption can begin far under HSE06's gap. UO₃'s begins about 1 eV under it (Wei et al., Chem. Sci. 16, 6744, 2025), and uranyl salts absorb from 2.5 eV (Skrodzki et al., Sci. Rep. 8, 11629, 2018), though our HSE06 gives UO₂F₂ a gap of 5.0 eV. If p, d or f levels of uranium form a band edge, spin–orbit coupling mixes them, which can brighten a weak or forbidden transition, though not one that parity forbids, and can shrink the spread between polarisations. r²SCAN misplaces the f levels of uranium, so the transitions from or to them are unreliable.", "Spin–orbit coupling, which is left out, narrows the least direct gap by 0.42 eV, and may move the onsets by as much.", "A weaker band lies below the main absorption, and the onset at 1 per μm may be either's.", "A uranyl group also absorbs light from about 2.5 eV (Skrodzki et al., 2018, Sci. Rep. 8, 11629), by an excitation within the group, which a band gap leaves out.", "The remaining notes are on the crystal's structure and ground state.", "Learned potentials relaxed some other structures of this formula and put them higher, and DFT didn't calculate them, so one may still be lower.", "The ground state's band edges weren't searched for again with spin–orbit coupling, so its gap with that may be too wide."]}, "run_times": {"this_property": ["HSE06 single point with band energies (40 atoms, 9 k-points, bands at 5 k-points): 6.2 min on 16 vCPUs (AMD EPYC).", "r²SCAN single point with independent-particle optics (40 atoms, 30 k-points, 344 bands, k·p interpolation between the k-points): 56 s on 16 vCPUs (AMD EPYC).", "r²SCAN single point with independent-particle optics (40 atoms, 30 k-points, 1 k-point for the optics, 115 empty bands): 37 s on 16 vCPUs (AMD EPYC).", "Together these used 2.1 vCPU-hours."]}}